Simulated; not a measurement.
{"formula": "AgCuGa2Se4", "space_group": "I-4", "property": "surface energy and band edges", "of": {"face": "(1 0 1)", "terminations": ["Se, with Ga at 0.54 Å, Se at 1.07 Å and Ga at 1.82 Å beneath it as cut", "Cu, with Se at 0.60 Å beneath it as cut"]}, "method": {"name": "r²SCAN on a slab, with HSE06 for the band edges that are marked so", "program": "dft", "known_error": "In our tests on ten faces, ionisation energies were on average 0.4 eV off in HSE06 and 0.8 in r²SCAN, and up to 1.1 and 1.7 too low (MgO), and seven faces' affinities 0.3 and 0.4 eV off on average, and up to 0.9 and 1.2; the surface energy is untested."}, "notes": ["The cut breaks 5.5 Cu–Se (2.43 Å), 2.8 Ag–Se (2.61 Å) and 2.8 Ga–Se (2.42 Å) bonds per nm², for the two new faces together.", "The slab's two sides differ, so its energy and stress are their means, and any pair of numbers is in the order of the terminations.", "The slab is bare and stoichiometric. A learned potential (PET-OMat) chose its cut and starting positions, from which r²SCAN relaxed it, with its middle held. A reconstruction may have been missed.", "The remaining notes are on the crystal's structure and ground state.", "r²SCAN puts Cu's and Ag's filled d levels too high, so such a compound's gap is typically 0.6 to 1.1 eV too narrow, and can close."], "caution": "Some of these results are doubtful; see the notes after them.", "structure": {"cell": {"a": 5.785, "c": 11.144}, "sites": [["Ag", "2a", 0, 0, 0], ["Cu", "2c", 0, 0.5, 0.25], ["Ga", "2b", 0, 0, 0.5], ["Ga", "2d", 0, 0.5, 0.75], ["Se", "8g", 0.2352, 0.2361, 0.3682]], "relaxed_in": "r²SCAN", "starting_structure": "a calculated one from the Materials Project", "slab": {"atoms": 32, "thickness_A": 20.5, "surface_cell": {"a": 5.78, "b": 6.91, "gamma": 114.7}}}, "values": {"mean_surface_energy_J_per_m2": 0.38, "ionisation_energy_eV": [5.35, 5.21], "electron_affinity_eV": [4.77, 4.64], "ionisation_energy_hse06_eV": [5.86, 5.72], "electron_affinity_hse06_eV": [4.55, 4.41], "mean_tensile_surface_stress_averaged_over_directions_N_per_m": 0.0, "outer_atoms_move_out_from_slab_middle_A": [{"Se": -0.01}, {"Cu": -1.01}]}, "ground_state": {"method": "r²SCAN", "program": "dft", "energy_above_hull_meV_per_atom": 11, "magnetic_order": "none"}, "notes_on_the_results": {"notes": ["Relaxing moves Cu atoms by up to 1.2 Å, so the values are of a face that has rearranged, and may no longer end as it was cut.", "Another cut of this face gives 0.41 J/m², as the mean of its two sides."]}, "run_times": {"this_property": ["The learned potential PET-OMat, first guess at the structure, which DFT may not use (8 atoms): 9 s on 4 vCPUs (AMD EPYC).", "The learned potential PET-OMat, screening and relaxations of candidate slabs, 3 runs (at most 128 atoms): from 41 s (1 face) to 7.2 min (14 faces) on 16 vCPUs, summing to 9.3 min.", "r²SCAN single point, 19 runs: from 16 s (48 atoms, 3 k-points, cell with vacuum) to 12 min (144 atoms, 20 k-points, cell with vacuum) on 16 vCPUs (AMD EPYC), summing to 35 min.", "r²SCAN single point, 6 runs: from 30 s (8 atoms, 225 k-points) to 42 s (24 atoms, 9 k-points, cell with vacuum) on 4 vCPUs (AMD EPYC), summing to 3.6 min.", "r²SCAN relaxation in a fixed cell, 8 runs (cell with vacuum): from 30 s (24 atoms, 16 k-points, 5 steps) to 1.9 min (72 atoms, 8 k-points, 6 steps) on 16 vCPUs (AMD EPYC), summing to 7.5 min.", "r²SCAN single point with band energies, 4 runs (cell with vacuum): from 64 s (32 atoms, 25 k-points, bands at 29 k-points) to 3.2 min (72 atoms, 10 k-points, bands at 22 k-points) on 16 vCPUs (AMD EPYC), summing to 6.8 min.", "r²SCAN single point with band energies, 2 runs (8 atoms, bands at 1 k-point): 9 s (75 k-points) and 12 s (5×5×5 k-mesh) on 4 vCPUs (AMD EPYC).", "HSE06 single point with band energies (8 atoms, 75 k-points, bands at 1 k-point): 22 s on 16 vCPUs (AMD EPYC).", "HSE06 single point, 4 runs (cell with vacuum): from 6.2 min (24 atoms, 9 k-points) to 26 min (48 atoms, 3 k-points) on 16 vCPUs (AMD EPYC), summing to 48 min.", "Together these used 29 vCPU-hours.", "These runs were for 5 cuts of its faces together."]}}